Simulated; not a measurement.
{"formula": "TiNbPt6", "space_group": "P4/mmm", "property": "relaxed structure and formation energy", "method": {"name": "r²SCAN", "program": "our DFT code", "known_error": "On alloys and other crystals with few anions or none in our tests, it missed measured formation enthalpies by 0.05 eV per atom and volumes by 1.5% on average. Its competing phases and elements may have used any of our builds. Put on one zero, their energies agreed within 0.13 meV per atom in nine of ten, but about one magnetic run in fifty ended in another state."}, "notes": ["A learned potential took the relaxation's first steps, and DFT finished it. No distortion of lower symmetry was looked for, except any that an order of spins or orbitals brings, so the crystal may be unstable against one.", "The values with spin–orbit coupling rest on a further run, with no atom moved and the spins started along c. All the others leave it out. In our tests on six compounds, our DFT code and VASP differed by 0.01 eV per atom on average in the coupling's effect on the formation energy.", "The hull is built from a list of measured and predicted phases of these elements, in the same method. Most of those were relaxed by a learned potential and then loosely by DFT, which in a few left the potential's cell as it was.", "In our tests the cohesive energies of 22 transition metals missed by 0.4 eV per atom on average, and a compound carries its elements' errors in proportion.", "The states at the Fermi level are averaged over about 0.1 eV.", "A label such as Pt1 counts that element's sites, in the structure's order.", "The formation energy is relative to ω-Ti (lower in r²SCAN than its usual form), bcc Nb and fcc Pt.", "Our list of phases has no other structure of this formula, so none was compared."], "caution": "Some of these results are doubtful; see the notes after them.", "structure": {"cell": {"a": 3.948, "c": 7.901}, "sites": [["Ti", "1a", 0, 0, 0], ["Nb", "1b", 0, 0, 0.5], ["Pt", "1c", 0.5, 0.5, 0], ["Pt", "1d", 0.5, 0.5, 0.5], ["Pt", "4i", 0, 0.5, 0.2483]], "relaxed_in": "r²SCAN", "before_relaxation": {"source": "a calculated one from the Alexandria database", "space_group": "P4/mmm", "cell": {"a": 3.977, "c": 7.959}, "sites": [["Ti", "1a", 0, 0, 0], ["Nb", "1b", 0, 0, 0.5], ["Pt", "1c", 0.5, 0.5, 0], ["Pt", "1d", 0.5, 0.5, 0.5], ["Pt", "4i", 0, 0.5, 0.248]]}}, "values": {"formation_energy_eV_per_atom": -0.742, "energy_above_hull_meV_per_atom": 80, "cohesive_energy_eV_per_atom": 6.39, "band_gap_eV": 0.0, "states_at_fermi_level_per_eV_per_atom": 0.75, "unenhanced_sommerfeld_coefficient_mJ_per_K2_per_mol_of_atoms": 1.77, "density_g_per_cm3": 17.68, "volume_Å3_per_atom": 15.39, "magnetic_order": "antiferromagnetic", "kind_of_order_is_decided_in_this_method": false, "net_moment_μB_per_formula_unit": 0.0, "formation_energy_with_spin_orbit_eV_per_atom": -0.723, "band_gap_with_spin_orbit_eV": 0.0, "states_at_fermi_level_with_spin_orbit_per_eV_per_atom": 0.76, "dimensions_of_bonding": 3, "is_polar": false, "nearest_neighbours_Å": {"Pt–Pt": 2.78, "Ti–Pt": 2.78, "Nb–Pt": 2.79}, "neighbours": {"Ti": "12 Pt (8 at 2.78 and 4 at 2.79 Å) [cuboctahedron]", "Nb": "12 Pt (4 at 2.79 and 8 at 2.80 Å) [cuboctahedron]", "Pt1": "8 Pt at 2.78 Å and 4 Ti at 2.79 Å [cuboctahedron]", "Pt2": "4 Nb at 2.79 Å and 8 Pt at 2.80 Å [cuboctahedron]", "Pt3": "2 Ti at 2.78 Å, 8 Pt (2 at 2.78, 4 at 2.79 and 2 at 2.80 Å) and 2 Nb at 2.80 Å [cuboctahedron]"}, "shortest_distances_of_other_pairs_Å": {"Ti–Ti": 3.95, "Nb–Nb": 3.95, "Ti–Nb": 3.95}, "lowest_mixture_of_other_formulas": [{"formula": "NbPt3", "space_group": "P2_1/m", "share_of_atoms": 0.5, "formation_energy_eV_per_atom": -0.724, "structure_is_from": "the Materials Project"}, {"formula": "TiPt3", "space_group": "P-3m1", "share_of_atoms": 0.5, "formation_energy_eV_per_atom": -0.921, "structure_is_from": "the Materials Project"}], "energy_above_that_mixture_meV_per_atom": 80}, "notes_on_the_results": {"notes": ["The magnetic order is undecided, since the lowest states are too close to rank with confidence. DFT often gives a metal weak moments that the real one lacks, so this one's may not be real."]}, "run_times": {"relaxation_and_ground_state": ["The learned potential PET-MAD, first guess at the structure, which DFT may not use (8 atoms): 12 s on 4 vCPUs (Intel Xeon).", "Our DFT code, r²SCAN single point, 11 runs: from 9 s (8 atoms, 64 k-points, spin-polarised) to 43 s (16 atoms, 192 k-points, spin-polarised, light settings) on 4 vCPUs (AMD EPYC), summing to 4.5 min.", "Our DFT code, r²SCAN single point, 4 runs (16 atoms, spin-polarised): from 10 s (192 k-points, light settings) to 21 s (392 k-points) on 16 vCPUs (AMD EPYC), summing to 62 s.", "Our DFT code, r²SCAN relaxation (8 atoms, 294 k-points, spin-polarised, 4 steps): 9 s on 16 vCPUs (AMD EPYC).", "Our DFT code, r²SCAN single point (16 atoms, 196 k-points, spin-polarised, light settings): 2.2 min on 4 vCPUs (AMD EPYC).", "Our DFT code, r²SCAN single point (16 atoms, 250 k-points, spin-polarised, light settings): 78 s on 16 vCPUs (AMD EPYC).", "Our DFT code, r²SCAN single point with band energies (16 atoms, 392 k-points, bands at 100 k-points, spin-polarised): 25 s on 16 vCPUs (AMD EPYC).", "Our DFT code, r²SCAN single point with density of states (16 atoms, 72 k-points, 576-point k-mesh for the density of states, spin-polarised): 36 s on 16 vCPUs (Intel Xeon).", "Our DFT code, r²SCAN+SOC single point with density of states (16 atoms, 72 k-points, 576-point k-mesh for the density of states): 3.0 min on 16 vCPUs (Intel Xeon).", "Together these used 2.2 vCPU-hours."]}}